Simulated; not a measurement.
{"formula": "Rb3P2Cl9", "space_group": "P-3m1", "property": "spin–orbit splittings at the band edges", "method": {"name": "r²SCAN with spin–orbit coupling", "program": "dft", "known_error": "In our tests on 11 semiconductors with no atom heavier than tellurium, r²SCAN's split-off energies were typically 5% under the measured ones (in Carrier and Wei, arXiv:cond-mat/0403409), while its gaps are usually too narrow, and its spin splittings have had only one test against measurement (Sakano et al., arXiv:1205.3005)."}, "notes": ["The bands, and so the gap, were made self-consistent with spin–orbit coupling, with no atom moved.", "The crystal has an inversion, which with time reversal keeps every level twofold, so no band's spins are split.", "Coordinates of k are in the reciprocal axes of the conventional cell.", "The remaining notes are on the crystal's structure and ground state.", "The gap of a halide in r²SCAN+rVV10 is typically 25 to 35% too narrow, by our tests."], "structure": {"cell": {"a": 7.062, "c": 8.585}, "sites": [["Rb", "1a", 0, 0, 0], ["Rb", "2d", "1/3", "2/3", 0.3143], ["P", "2d", "1/3", "2/3", 0.8072], ["Cl", "3e", 0.5, 0, 0], ["Cl", "6i", 0.1799, 0.8201, 0.6671]], "relaxed_in": "r²SCAN+rVV10", "starting_structure": "a guess, made by putting other elements into a structure that a learned potential had relaxed, and scaling its cell"}, "values": {"r²SCAN_gap_without_the_coupling_eV": 1.99, "r²SCAN_gap_with_the_coupling_eV": 1.98, "valence_top_at": "Γ", "conduction_bottom_at": "near k = (0, 0.24, 0.36)", "valence_spin_splitting_meV": 0, "valence_spin_splitting_coefficient_α_eV_Å": 0, "conduction_spin_splitting_meV": 0, "conduction_spin_splitting_coefficient_α_eV_Å": 0}, "ground_state": {"method": "r²SCAN+rVV10", "program": "dft", "energy_above_hull_meV_per_atom": 7, "magnetic_order": "none"}, "notes_on_the_results": {"notes": ["Without the coupling, neither edge is a threefold level that lies clear of the other bands, so no split-off energy is given."]}, "run_times": {"this_property": ["r²SCAN single point, 2 runs (14 atoms): 7 s (36 k-points) and 21 s (135 k-points) on 4 vCPUs (Intel Xeon).", "r²SCAN single point with band energies, 3 runs (14 atoms, 36 k-points): from 8 s (bands at 17 k-points) to 18 s (bands at 24 k-points) on 4 vCPUs (Intel Xeon), summing to 40 s.", "r²SCAN+SOC single point with band energies (14 atoms, 36 k-points, with a search for the band edges over many further k-points): 14 s on 16 vCPUs (Intel Xeon).", "Together these used 8.3 vCPU-minutes."]}}